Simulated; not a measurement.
{"material": "amorphous SiO₂/largely crystalline HfO₂ with an oxide layer of 75% Hg and 25% Ta", "family": "dipole layers between amorphous silica and largely crystalline hafnia", "design": {"dopant": "Hg", "codopant": "Ta", "share": 25}, "added_cations_1e14_per_cm2": {"Hg": 5.44, "Ta": 1.81}, "method": "Learned potentials made this structure. NEP89 quenched the two films, and PET-MAD relaxed them, and then, with every mass set to 25 u, melted the middle of the stack at 5000 K, held it at 3200 K for 4.5 ps, cooled it to 1400 K in 9 ps and then to 100 K, and relaxed it. r²SCAN at 500 eV (PAW, Γ point, dipole correction) then relaxed it for up to 12 steps, towards 0.12 eV/Å. Atoms tagged 0 stayed where the potentials put them, and those tagged 2 moved as one body. The undoped stacks' and crystalline oxides' values were calculated beforehand in the DFT code, with the same PAW files. A threshold shift is the vacuum step of a blank, which is the same stack with a layer of HfO₂, less this stack's.", "check_against_measurements": "This method missed its check: for six elements, differences between mean shifts were 0.32 V off, where 0.25 was allowed and predicting no change gives 0.44. That supports a large change's direction, and not its size. The other quantities are unchecked. No measured shift was compared for Hg.", "limits": "There is no silicon channel, gate metal or fixed charge, and the layer was put at the interface by hand. The potentials have no explicit long-range electrostatics. PET-MAD's energies favour large dipoles more than r²SCAN's do, so it probably exaggerates differences between layers. The slab's free faces can set its gap. The melt's height is fixed by an assumed volume for each oxide, which the added thickness mostly repeats.", "note": "This is one small glass. Its step scatters from glass to glass by 0.6 to 1.2 V, depending on the layer, so only the mean of many is a prediction. A state's shares are as the DFT code divides it among the atoms, and another division would give other shares.", "zero_of_the_shifts": "The blank only adds HfO₂ to HfO₂, which should shift nothing, yet its vacuum step lies 0.26 ± 0.05 V from that of the stack with no layer, for an unknown cause. So the zero of these shifts is unsure by about that much, and those from the blank were mostly more negative than the measured ones.", "r2SCAN": {"vacuum_step_hafnia_less_silica_eV": -0.836, "slab_gap_eV": 2.598, "highest_filled_state_shares": {"O": 0.89, "Si": 0.0, "Hf": 0.04, "Ta": 0.0, "Hg": 0.07}, "lowest_empty_state_shares": {"O": 0.51, "Si": 0.03, "Hf": 0.01, "Ta": 0.04, "Hg": 0.41}, "threshold_shift_V": -0.708, "largest_force_left_eV_per_angstrom": 0.075, "dopants": {"Hg": {"effective_coordination_number": 2.14, "oxygen_bond_angstrom": 2.041, "share_of_its_oxygens_on_Si": 0.45, "share_of_its_oxygens_on_Hf": 0.09}, "Ta": {"effective_coordination_number": 4.48, "oxygen_bond_angstrom": 1.915, "share_of_its_oxygens_on_Si": 0.2, "share_of_its_oxygens_on_Hf": 0.5}}, "Si_O_Si_bridges": 43, "oxygens_on_one_Si": 10, "O_O_bonds": 0}, "structure_from_the_learned_potentials": {"cell_angstrom": [10.5, 10.5, 29.0], "elements": "O Si Si Si O O O Si O O O O O O O Si O O Si Si O O Si O O Si O O Si O Si O Si O Si O O O Si O O O O O Si Si O O O Si O O O O Si O O Si O O O O O Si O Si O Si Si Si O O O O O Hf O Hf O O Hf Hf Hf Hf Hf O O O Hf O O O O Hf O Hf O O O O O O O O O O O O O Hf O Hf Hf O Hf Hf O O O O Hf Hf O O O Hf O O Hf O Hf Hf Hf O O O Hf O O O O Hf O O Ta Hg Hg O Hg Hg O O O Hg O O O O Ta O Hg O O", "tags": "1110101001101010110001001000111010000111111011110110101010000101001110101111211111112121212222212212122212221221222111112111222111222211221221211111111111111111111", "positions_angstrom": [[1.071, 7.532, 10.471], [6.314, 9.34, 10.289], [2.527, 8.184, 10.565], [6.634, 8.382, 7.323], [4.93, 7.476, 16.595], [3.826, 2.789, 8.638], [7.432, 10.139, 11.12], [9.465, 2.589, 8.09], [0.504, 2.255, 7.627], [9.125, 6.496, 10.491], [2.867, 9.305, 9.419], [0.215, 10.23, 7.584], [5.991, 8.004, 11.136], [9.564, 5.928, 5.903], [5.067, 10.313, 10.299], [0.152, 10.073, 5.949], [9.358, 1.818, 13.937], [5.519, 3.1, 10.542], [8.408, 1.641, 5.654], [4.251, 2.934, 7.098], [5.741, 6.997, 7.325], [2.876, 9.333, 11.759], [5.97, 5.375, 7.246], [7.142, 5.053, 6.182], [3.592, 6.977, 10.601], [5.689, 0.572, 5.916], [8.088, 7.968, 6.779], [10.138, 7.206, 8.214], [8.809, 2.657, 15.192], [0.34, 4.712, 11.143], [6.461, 4.418, 10.29], [8.391, 1.663, 7.288], [3.941, 2.817, 10.24], [6.766, 9.087, 8.765], [2.854, 0.858, 5.961], [1.548, 0.157, 5.289], [4.211, 0.313, 5.246], [1.111, 0.793, 9.793], [10.107, 7.54, 9.768], [4.545, 9.904, 15.317], [2.899, 3.908, 10.874], [9.813, 0.412, 11.683], [1.955, 4.132, 13.344], [4.683, 4.481, 6.799], [8.917, 9.611, 11.421], [4.909, 6.854, 11.56], [5.718, 5.511, 11.209], [9.476, 2.253, 9.7], [3.076, 2.492, 6.036], [9.477, 4.717, 16.866], [0.858, 2.362, 11.775], [6.43, 4.784, 8.681], [9.46, 8.978, 10.038], [9.149, 4.119, 7.694], [9.274, 5.159, 11.382], [2.651, 0.53, 7.572], [4.472, 7.005, 13.086], [9.586, 7.378, 6.68], [9.504, 0.503, 5.255], [8.792, 3.213, 5.255], [6.974, 1.133, 5.065], [3.368, 1.426, 10.86], [6.045, 9.573, 6.41], [3.495, 10.347, 10.572], [5.433, 1.809, 6.952], [8.686, 4.574, 6.2], [0.057, 5.243, 17.949], [10.497, 1.501, 10.744], [1.552, 3.816, 11.793], [1.196, 0.878, 8.206], [8.639, 6.081, 16.502], [10.424, 8.464, 5.783], [10.113, 0.245, 18.173], [7.449, 3.513, 14.946], [1.388, 2.782, 20.273], [8.308, 6.862, 18.508], [10.112, 1.379, 22.12], [3.111, 4.116, 19.811], [4.925, 5.216, 19.962], [8.424, 2.827, 20.223], [4.726, 1.468, 18.709], [10.216, 4.065, 19.855], [10.061, 9.454, 19.73], [6.56, 9.419, 19.813], [6.612, 5.158, 23.508], [1.338, 5.341, 20.141], [4.863, 9.11, 23.873], [4.822, 2.764, 20.314], [4.863, 7.742, 22.402], [3.142, 2.739, 18.34], [3.107, 3.908, 21.922], [6.611, 6.626, 22.114], [10.115, 3.907, 21.925], [10.111, 5.156, 23.511], [3.109, 1.378, 22.117], [8.543, 1.682, 18.336], [4.858, 3.861, 23.873], [1.364, 9.107, 23.874], [8.174, 0.102, 19.702], [10.11, 6.626, 22.118], [4.862, 0.058, 20.168], [1.363, 3.86, 23.885], [1.36, 1.049, 23.935], [8.361, 1.053, 23.934], [7.385, 9.029, 15.415], [8.358, 6.305, 23.932], [6.618, 3.905, 21.925], [4.862, 1.051, 23.927], [6.736, 8.105, 18.224], [4.862, 2.492, 22.401], [6.619, 9.155, 21.919], [1.416, 1.392, 18.272], [1.361, 7.741, 22.4], [1.36, 6.303, 23.932], [8.362, 7.744, 22.4], [1.398, 6.752, 18.705], [6.443, 5.542, 18.024], [10.103, 7.868, 18.361], [10.288, 2.74, 18.337], [1.327, 8.022, 20.293], [10.111, 10.404, 23.505], [3.047, 9.424, 19.81], [1.327, 0.012, 19.962], [5.978, 10.438, 17.828], [3.113, 6.627, 22.118], [6.614, 10.407, 23.504], [10.114, 9.156, 21.918], [1.857, 6.94, 15.01], [6.663, 4.078, 19.715], [8.31, 8.08, 20.25], [1.361, 2.494, 22.409], [8.363, 2.496, 22.407], [3.11, 10.403, 23.504], [8.366, 3.861, 23.884], [6.555, 6.105, 14.813], [8.217, 3.878, 17.472], [3.11, 5.156, 23.509], [6.615, 1.378, 22.114], [8.477, 1.56, 16.346], [4.863, 6.304, 23.935], [8.365, 9.11, 23.875], [4.69, 6.717, 18.527], [3.111, 9.155, 21.917], [4.862, 7.979, 20.168], [5.823, 9.123, 16.429], [0.31, 6.3, 13.915], [1.766, 2.676, 14.82], [2.963, 8.021, 18.346], [7.62, 7.314, 13.588], [2.981, 8.641, 14.929], [1.511, 1.409, 16.293], [9.183, 5.476, 12.976], [9.964, 3.834, 15.59], [8.582, 10.467, 14.463], [7.988, 4.261, 10.877], [8.969, 8.666, 12.736], [8.427, 5.352, 19.809], [3.166, 0.205, 18.231], [6.66, 4.812, 16.111], [4.879, 4.304, 16.009], [3.964, 5.542, 14.533], [6.488, 2.476, 18.437], [3.046, 5.541, 18.268]]}, "structure_after_r2SCAN": {"cell_angstrom": [10.5, 10.5, 29.0], "elements": "O Si Si Si O O O Si O O O O O O O Si O O Si Si O O Si O O Si O O Si O Si O Si O Si O O O Si O O O O O Si Si O O O Si O O O O Si O O Si O O O O O Si O Si O Si Si Si O O O O O Hf O Hf O O Hf Hf Hf Hf Hf O O O Hf O O O O Hf O Hf O O O O O O O O O O O O O Hf O Hf Hf O Hf Hf O O O O Hf Hf O O O Hf O O Hf O Hf Hf Hf O O O Hf O O O O Hf O O Ta Hg Hg O Hg Hg O O O Hg O O O O Ta O Hg O O", "tags": "1110101001101010110001001000111010000111111011110110101010000101001110101111211111112121212222212212122212221221222111112111222111222211221221211111111111111111111", "positions_angstrom": [[1.011, 7.605, 10.485], [6.259, 9.403, 10.262], [2.471, 8.264, 10.488], [6.634, 8.382, 7.323], [4.672, 8.132, 16.488], [3.826, 2.789, 8.638], [7.387, 10.181, 11.105], [9.465, 2.589, 8.09], [0.504, 2.255, 7.627], [9.003, 6.635, 10.443], [2.757, 9.424, 9.375], [0.215, 10.23, 7.584], [5.856, 8.132, 11.172], [9.564, 5.928, 5.903], [5.022, 10.393, 10.154], [0.152, 10.073, 5.949], [9.044, 2.439, 13.771], [5.444, 3.189, 10.594], [8.408, 1.641, 5.654], [4.251, 2.934, 7.098], [5.741, 6.997, 7.325], [2.887, 9.376, 11.698], [5.97, 5.375, 7.246], [7.142, 5.053, 6.182], [3.562, 7.088, 10.346], [5.689, 0.572, 5.916], [8.088, 7.968, 6.779], [10.138, 7.206, 8.214], [8.559, 3.309, 15.048], [0.212, 4.805, 10.979], [6.396, 4.488, 10.297], [8.391, 1.663, 7.288], [3.884, 2.882, 10.238], [6.766, 9.087, 8.765], [2.854, 0.858, 5.961], [1.548, 0.157, 5.289], [4.211, 0.313, 5.246], [1.07, 0.862, 9.799], [10.053, 7.635, 9.75], [4.23, 10.414, 15.076], [2.807, 3.99, 10.774], [9.746, 0.548, 11.708], [1.808, 4.455, 13.181], [4.683, 4.481, 6.799], [8.9, 9.715, 11.406], [4.77, 6.939, 11.436], [5.643, 5.633, 11.135], [9.431, 2.308, 9.698], [3.076, 2.492, 6.036], [9.241, 5.388, 16.726], [0.815, 2.497, 11.759], [6.43, 4.784, 8.681], [9.472, 9.11, 10.014], [9.149, 4.119, 7.694], [9.178, 5.291, 11.328], [2.651, 0.53, 7.572], [4.08, 7.05, 12.863], [9.586, 7.378, 6.68], [9.504, 0.503, 5.255], [8.792, 3.213, 5.255], [6.974, 1.133, 5.065], [3.336, 1.489, 10.878], [6.045, 9.573, 6.41], [3.464, 10.421, 10.525], [5.433, 1.809, 6.952], [8.686, 4.574, 6.2], [-0.19, 5.93, 17.806], [10.467, 1.599, 10.746], [1.442, 3.981, 11.67], [1.196, 0.878, 8.206], [8.398, 6.746, 16.348], [10.424, 8.464, 5.783], [9.809, 0.948, 18.086], [7.203, 4.174, 14.822], [1.098, 3.497, 20.139], [8.023, 7.573, 18.365], [9.814, 2.117, 21.989], [2.817, 4.826, 19.678], [4.634, 5.936, 19.838], [8.126, 3.549, 20.089], [4.434, 2.189, 18.549], [9.921, 4.788, 19.73], [9.767, 10.148, 19.608], [6.267, 10.132, 19.679], [6.314, 5.896, 23.377], [1.043, 6.061, 20.022], [4.566, 9.848, 23.742], [4.529, 3.485, 20.168], [4.566, 8.48, 22.271], [2.835, 3.451, 18.206], [2.81, 4.646, 21.792], [6.314, 7.364, 21.983], [9.818, 4.646, 21.794], [9.814, 5.895, 23.38], [2.812, 2.117, 21.986], [8.252, 2.388, 18.208], [4.562, 4.599, 23.742], [1.067, 9.845, 23.743], [7.852, 0.824, 19.568], [9.813, 7.365, 21.987], [4.594, 0.787, 20.01], [1.066, 4.598, 23.754], [1.064, 1.788, 23.804], [8.064, 1.791, 23.803], [7.08, 9.692, 15.184], [8.061, 7.043, 23.801], [6.321, 4.644, 21.794], [4.565, 1.789, 23.796], [6.495, 8.856, 18.047], [4.565, 3.23, 22.27], [6.322, 9.893, 21.788], [1.112, 2.096, 18.222], [1.064, 8.48, 22.269], [1.063, 7.041, 23.801], [8.065, 8.482, 22.269], [1.11, 7.46, 18.579], [6.189, 6.254, 17.922], [9.817, 8.565, 18.227], [9.991, 3.45, 18.221], [1.028, 8.746, 20.156], [9.814, 11.142, 23.374], [2.767, 10.14, 19.681], [1.034, 0.722, 19.854], [5.629, 11.155, 17.59], [2.816, 7.366, 21.987], [6.317, 11.145, 23.373], [9.816, 9.894, 21.787], [1.714, 7.31, 14.887], [6.367, 4.788, 19.611], [8.012, 8.787, 20.108], [1.064, 3.232, 22.278], [8.066, 3.234, 22.276], [2.814, 11.141, 23.373], [8.07, 4.6, 23.753], [6.252, 6.711, 14.767], [7.96, 4.57, 17.334], [2.813, 5.894, 23.378], [6.318, 2.116, 21.984], [8.225, 2.224, 16.212], [4.566, 7.042, 23.804], [8.068, 9.848, 23.744], [4.39, 7.42, 18.41], [2.814, 9.893, 21.786], [4.588, 8.705, 20.028], [5.538, 9.784, 16.255], [0.229, 6.607, 13.751], [1.51, 3.145, 14.732], [2.683, 8.722, 18.227], [7.584, 7.676, 13.634], [2.792, 9.01, 14.736], [1.138, 1.992, 16.239], [9.133, 5.658, 12.902], [9.728, 4.453, 15.48], [8.186, 11.151, 14.289], [7.91, 4.352, 10.888], [9.022, 8.779, 12.708], [8.157, 6.067, 19.668], [2.869, 0.92, 18.127], [6.418, 5.41, 16.066], [4.661, 4.795, 16.043], [3.751, 5.798, 14.463], [6.202, 3.207, 18.296], [2.759, 6.241, 18.143]]}, "run_times": ["melt and quench of 2 cells with the learned potential PET-MAD, 64 runs (163 atoms): 2,090 to 4,747 s each on 4 vCPUs (AMD EPYC, Intel Xeon).", "r²SCAN relaxation, 121 runs (163 atoms): 178 to 1,068 s each on 16 vCPUs (AMD EPYC, Intel Xeon).", "HSE06 single point, 3 runs (163 atoms): 569 to 988 s each on 16 vCPUs (AMD EPYC, Intel Xeon)."]}